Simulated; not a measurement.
{"formula": "LuCu2", "space_group": "Imma", "property": "Bader charges", "method": {"name": "r²SCAN, with Bader's analysis of the density", "program": "our DFT code", "known_error": "In our tests on over 100 crystals, our DFT code's and VASP's mean charges of an element differed by 0.01 e in the median, and by about 0.3 e at most, in perchlorates, where our DFT code's match a calculation with all the electrons."}, "notes": ["A Bader charge is not an oxidation state: in a salt it's usually smaller, and in an alloy it also counts how the atoms share the space.", "Our own script averages the atoms' charges, and gives any maximum of the density on a bond between two like atoms of a non-metal or metalloid to those atoms.", "Electrons between the atoms, as in an electride, count as an atom's unless the density has a maximum there."], "caution": "The crystal's structure or ground state is in some doubt; see the notes after the results.", "structure": {"cell": {"a": 4.231, "b": 6.594, "c": 7.133}, "sites": [["Lu", "4e", 0, 0.25, 0.0474], ["Cu", "8h", 0, 0.0533, 0.6648]], "relaxed_in": "r²SCAN", "starting_structure": "a calculated one from the Materials Project"}, "values": {"mean_charges_e": {"Lu": 1.57, "Cu": -0.79}, "mean_basin_volumes_Å3": {"Lu": 15.1, "Cu": 17.3}}, "ground_state": {"method": "r²SCAN", "program": "our DFT code", "energy_above_hull_meV_per_atom": 0, "magnetic_order": "none"}, "notes_on_the_results": {"notes": ["The remaining notes are on the crystal's structure and ground state.", "Learned potentials relaxed some other structures of this formula and put them higher, and DFT didn't calculate them, so one may still be lower."]}, "run_times": {"this_property": ["Our DFT code, r²SCAN single point with Bader charges (6 atoms, 1,008 k-points): 36 s on 4 vCPUs (AMD EPYC)."]}}